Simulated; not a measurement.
{"formula": "LiIn", "space_group": "Fd-3m", "property": "the elastic constants, and the bulk, shear and Young's moduli", "method": {"name": "small strains, starting from the crystal as relaxed in r²SCAN+D3", "program": "our DFT code", "run_in": "r²SCAN+D3", "as_run": ["Our DFT code strained the relaxed crystal, in r²SCAN+D3."], "in_general": "The cell is strained slightly along each independent direction, its atoms are relaxed, and the elastic constants are read from the stresses, in the ground state's own method and magnetic order. The moduli are Hill's means for a dense polycrystal at 0 K. They say how a perfect crystal gives at first, and nothing of when it yields or breaks. Our DFT code, VASP or ABINIT gives the forces and stresses, and our own scripts fit the constants to them. Outside our DFT code they also relax the atoms, and they correct VASP's stress for its cutoff."}, "notes": ["Our DFT code strained the relaxed crystal, in r²SCAN+D3."], "caution": "Some of these results are doubtful; see the notes after them.", "values": {"bulk_modulus_in_GPa": 43, "shear_modulus_in_GPa": 22, "Young's_modulus_in_GPa": 56}, "structure": {"origin_choice": 2, "cell": {"a": 6.763}, "sites": [["Li", "8a", 0.125, 0.125, 0.125], ["In", "8b", 0.375, 0.375, 0.375]], "relaxed_in": "r²SCAN+D3", "starting_structure": "a measured one from the Crystallography Open Database"}, "notes_on_the_results": {"notes": ["Elastic constants in GPa (atoms relaxed under strains of about 2%): C₁₁ = 53.8, C₁₂ = 37.2, C₄₄ = 41.3.", "A polycrystal, by Hill's mean: bulk modulus 42.7 GPa, shear modulus 22.0 GPa, Young's modulus 56.4 GPa, Poisson's ratio 0.28. The crystal is so anisotropic that the mean is only a rough guide, since Reuss's and Voigt's bounds put the shear modulus between 15.9 and 28.1 GPa."]}, "run_times": {"this_calculation": ["Our DFT code, r²SCAN+D3 relaxation in a fixed cell for the elastic constants, 2 runs (4 atoms, 16×16×16 k-mesh, 3 steps): 26 to 32 s each on 16 vCPUs (Intel Xeon)."]}}